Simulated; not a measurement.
{"formula": "AcGaTiO5", "space_group": "C2/c", "property": "relaxed structure and formation energy", "method": {"name": "r²SCAN", "program": "dft", "known_error": "On oxides and halides in our tests, it missed measured formation enthalpies by 0.07 eV per atom and volumes by 1% on average."}, "notes": ["A learned potential took the relaxation's first steps, and DFT finished it. No distortion of lower symmetry was looked for, except any that an order of spins or orbitals brings, so the crystal may be unstable against one.", "The values with spin–orbit coupling rest on a further run, with no atom moved. All the others leave it out.", "The hull is built from a list of measured and predicted phases of these elements, in the same method. Most of those were relaxed by a learned potential and then loosely by DFT, which in a few left the potential's cell as it was.", "In our tests the cohesive energies of 22 transition metals missed by 0.4 eV per atom on average, and a compound carries its elements' errors in proportion.", "A label such as O1 counts that element's sites, in the structure's order.", "Our list of phases has no other structure of this formula, so none was compared.", "Actinium has no stable isotope, so this crystal is radioactive.", "In a wide-gap oxide of Ti, V, Nb, Ta, Mo or W, the gap in r²SCAN is typically 0 to 15% below the measured edge of absorption, by our tests."], "values": {"formation_energy_eV_per_atom": -3.123, "energy_above_hull_meV_per_atom": 31, "cohesive_energy_eV_per_atom": 6.28, "band_gap_eV": 3.29, "gap_is_direct": false, "least_direct_gap_eV": 3.35, "density_g_per_cm3": 6.66, "volume_Å3_per_atom": 13.23, "magnetic_order": "none", "formation_energy_with_spin_orbit_eV_per_atom": -3.121, "band_gap_with_spin_orbit_eV": 3.28, "least_direct_gap_with_spin_orbit_eV": 3.33, "dimensions_of_bonding": 3, "is_polar": false, "nearest_neighbours_Å": {"Ga–O": 1.84, "Ti–O": 1.9, "Ac–O": 2.52}, "neighbours": {"Ga": "4 O (2 at 1.84 and 2 at 1.86 Å) [GaO₄ tetrahedron, angles 104 to 116°]", "Ac": "9 O (7 at 2.52 to 2.64 and 2 at 3.25 Å) [2 more O at 3.73 Å]", "Ti": "6 O (2 at 1.90, 2 at 2.00 and 2 at 2.02 Å) [TiO₆ octahedron, angles 87 to 93°]", "O1": "2 Ti at 1.90 Å (146° apart) and 1 Ac at 2.52 Å", "O2": "1 Ga at 1.84 Å, 1 Ti at 2.00 Å (Ga–O–Ti 126°) and 2 Ac at 2.54 and 2.64 Å", "O3": "1 Ga at 1.86 Å, 1 Ti at 2.02 Å (Ga–O–Ti 140°) and 2 Ac at 2.59 and 3.25 Å"}, "shortest_distances_of_other_pairs_Å": {"Ga–Ac": 3.29, "Ga–Ti": 3.42, "Ac–Ti": 3.56, "Ti–Ti": 3.63}, "lowest_mixture_of_other_formulas": [{"formula": "Ac2Ti2O7", "space_group": "Cmc2_1", "share_of_atoms": 0.688, "formation_energy_eV_per_atom": -3.639, "structure_is_by_analogy": true}, {"formula": "Ga2O3", "space_group": "C2/m", "share_of_atoms": 0.312, "formation_energy_eV_per_atom": -2.087, "structure_is_from": "the Materials Project"}], "energy_above_that_mixture_meV_per_atom": 31}, "structure": {"cell": {"a": 6.771, "b": 9.26, "c": 7.251, "beta": 111.33}, "sites": [["Ga", "4e", 0, 0.3129, 0.25], ["Ac", "4e", 0, 0.6678, 0.25], ["Ti", "4a", 0, 0, 0], ["O", "4e", 0, 0.9402, 0.25], ["O", "8f", 0.1, 0.1999, 0.0948], ["O", "8f", 0.1956, 0.4367, 0.4243]], "relaxed_in": "r²SCAN", "before_relaxation": {"source": "a calculated one from the Alexandria database", "space_group": "C2/c", "cell": {"a": 6.863, "b": 9.324, "c": 7.345, "beta": 112.11}, "sites": [["Ga", "4e", 0, 0.3136, 0.25], ["Ac", "4e", 0, 0.6697, 0.25], ["Ti", "4a", 0, 0, 0], ["O", "4e", 0, 0.9406, 0.25], ["O", "8f", 0.0995, 0.2017, 0.0941], ["O", "8f", 0.1966, 0.44, 0.4216]]}}, "notes_on_the_results": {"notes": ["Through its 4 O, Ga shares edges with 3 Ac, and corners with 2 Ac and 4 Ti. Through its 9 O, Ac shares edges with 3 Ga, 4 Ac and 4 Ti, and corners with 2 Ga and 2 Ti. Through its 6 O, Ti shares edges with 4 Ac, and corners with 4 Ga, 2 Ac and 2 Ti (Ti–O–Ti 146°).", "The formation energy is relative to α-Ga, fcc Ac, ω-Ti (lower in r²SCAN than its usual form) and O₂ molecules.", "No moments survive from a start with parallel spins.", "The band gap is indirect, from a point near k = (0.27, 0, −0.19) to Γ. At their nearest, the two edges' k-points lie 0.26 Å⁻¹ apart. The least direct gap lies at Γ. Here k is in the reciprocal axes of the conventional cell."]}, "run_times": {"relaxation_and_ground_state": ["The learned potential PET-MAD, first guess at the structure, which DFT may not use (16 atoms): 12 s on 4 vCPUs (Intel Xeon).", "r²SCAN single point, 2 runs (16 atoms): 14 s (30 k-points) and 51 s (48 k-points, spin-polarised) on 4 vCPUs (Intel Xeon).", "r²SCAN single point (16 atoms, 192 k-points): 5 s on 16 vCPUs (AMD EPYC).", "r²SCAN relaxation (16 atoms, 48 k-points, 7 steps): 15 s on 16 vCPUs (AMD EPYC).", "r²SCAN single point with band energies (16 atoms, 48 k-points, bands at 119 k-points): 16 s on 16 vCPUs (Intel Xeon).", "r²SCAN single point with band energies (16 atoms, 48 k-points, bands at 15 k-points): 11 s on 4 vCPUs (AMD EPYC).", "r²SCAN+SOC single point with band energies (16 atoms, 30 k-points, bands at 13 k-points): 67 s on 16 vCPUs (Intel Xeon).", "Together these used 33 vCPU-minutes."]}}